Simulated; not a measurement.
{"formula": "Pr2Be2GeO7", "space_group": "P-42_1m", "property": "electronic permittivity and Born charges", "method": {"name": "HSE06 perturbation theory, with the ions held, on the structure from r²SCAN", "program": "our DFT code", "known_error": "In our tests of HSE06 on 19 crystals without moments, the electronic permittivity was typically 2% from the measured one, and at worst 35% too low, but no tested crystal had 4f in the core."}, "notes": ["The indices and the reflectance, at normal incidence, hold well below the gap and above the vibrations, and the polarisability is by Clausius and Mossotti's relation. A single permittivity is a mean over directions, and the single index and the reflectance follow from the mean electronic permittivity. The principal indices are listed lowest first, and the birefringence is their spread.", "Tensors have x along a and y in the plane of a and b, and a Born tensor is that of the atom at its site's listed position, with a row for each direction of the field. An element's sites are numbered in the structure's order.", "The structure's stability wasn't tested in HSE06.", "The remaining notes are on the crystal's structure and ground state.", "Pr is calculated as trivalent, with its 4f electrons held in the core, so their moment and levels are left out. Its PAW file is pslibrary's, regenerated with an added f projector that was set by agreement with VASP.", "Pr's filled 4f level can really lie above the anions' bands, and narrow the gap greatly.", "The gap in r²SCAN is usually too narrow, unless a real 4f level lies inside it."], "caution": "Some of these results are doubtful; see the notes after them.", "values": {"electronic_permittivity": 3.48, "refractive_index": 1.87, "principal_refractive_indices": [1.838, 1.88, 1.88], "birefringence": 0.042, "reflectance_below_the_gap": 0.091, "electronic_polarisability_Å3_per_formula_unit": 15.5, "electronic_permittivity_tensor": [[3.54, 0, 0], [0, 3.54, 0], [0, 0, 3.38]], "born_charges_e": [{"site": "Pr", "mean": 3.87, "tensor": [[3.98, 0.42, -0.02], [0.42, 3.98, -0.02], [-0.27, -0.27, 3.64]]}, {"site": "Be", "mean": 1.85, "tensor": [[1.74, -0.05, -0.02], [-0.05, 1.74, -0.02], [0.16, 0.16, 2.08]]}, {"site": "Ge", "mean": 3.41, "tensor": [[3.46, 0.11, 0], [-0.11, 3.46, 0], [0, 0, 3.31]]}, {"site": "O1", "mean": -2.18, "tensor": [[-2.16, 0.08, 0], [0.08, -2.16, 0], [0, 0, -2.22]]}, {"site": "O2", "mean": -2.26, "tensor": [[-2.21, -0.28, -0.02], [-0.28, -2.21, -0.02], [-0.02, -0.02, -2.35]]}, {"site": "O3", "mean": -2.04, "tensor": [[-1.95, -0.22, 0.24], [-0.14, -2.2, 0.22], [0.23, 0.31, -1.96]]}]}, "structure": {"cell": {"a": 7.627, "c": 4.925}, "sites": [["Pr", "4e", 0.1597, 0.6597, 0.4956], ["Be", "4e", 0.367, 0.867, 0.0392], ["Ge", "2a", 0, 0, 0], ["O", "2c", 0, 0.5, 0.8324], ["O", "4e", 0.3583, 0.8583, 0.7196], ["O", "8f", 0.0769, 0.1732, 0.7987]], "relaxed_in": "r²SCAN", "starting_structure": "a measured one from the Crystallography Open Database"}, "ground_state": {"method": "r²SCAN", "program": "our DFT code", "energy_above_hull_meV_per_atom": 0, "magnetic_order_without_4f_moments": "none"}, "notes_on_the_results": {"notes": ["The field's k-mesh was a little too coarse. So HSE06's response is corrected by two thirds of the change that r²SCAN shows from that mesh to a converged one, since HSE06's electronic permittivity changed by about that share in our tests. Uncorrected, the mean electronic permittivity is 3.45."]}, "run_times": {"this_property": ["Our DFT code, HSE06 single point (24 atoms, 8 k-points): 37 s on 16 vCPUs (AMD EPYC).", "Our DFT code, HSE06 DFPT permittivity and Born charges with their ground state (24 atoms, 8 k-points): 5.9 min on 16 vCPUs (AMD EPYC).", "Our DFT code, r²SCAN DFPT permittivity and Born charges with their ground state (24 atoms, 8 k-points): 85 s on 4 vCPUs (AMD EPYC).", "Our DFT code, r²SCAN DFPT permittivity and Born charges with their ground state (24 atoms, 45 k-points, 96-point k-mesh for the field's response in a reduced basis): 88 s on 16 vCPUs (AMD EPYC).", "Together these used 2.2 vCPU-hours."]}}